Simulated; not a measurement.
{"material": "amorphous SiO₂/largely crystalline HfO₂ with an oxide layer of 50% B and 50% Mo", "family": "dipole layers between amorphous silica and largely crystalline hafnia", "design": {"dopant": "Mo", "codopant": "B", "share": 50}, "added_cations_1e14_per_cm2": {"B": 3.63, "Mo": 3.63}, "method": "Learned potentials made this structure. NEP89 quenched the two films, and PET-MAD relaxed them, and then, with every mass set to 25 u, melted the middle of the stack at 5000 K, held it at 3200 K for 4.5 ps, cooled it to 1400 K in 9 ps and then to 100 K, and relaxed it. r²SCAN at 500 eV (PAW, Γ point, dipole correction) then relaxed it for up to 12 steps, towards 0.12 eV/Å. Atoms tagged 0 stayed where the potentials put them, and those tagged 2 moved as one body. The undoped stacks' and crystalline oxides' values were calculated beforehand in the DFT code, with the same PAW files. A threshold shift is the vacuum step of a blank, which is the same stack with a layer of HfO₂, less this stack's.", "check_against_measurements": "This method missed its check: for six elements, differences between mean shifts were 0.32 V off, where 0.25 was allowed and predicting no change gives 0.44. That supports a large change's direction, and not its size. The other quantities are unchecked. No measured shift was compared for B. No measured shift was compared for Mo.", "limits": "There is no silicon channel, gate metal or fixed charge, and the layer was put at the interface by hand. The potentials have no explicit long-range electrostatics. PET-MAD's energies favour large dipoles more than r²SCAN's do, so it probably exaggerates differences between layers. The slab's free faces can set its gap. The melt's height is fixed by an assumed volume for each oxide, which the added thickness mostly repeats.", "note": "This is one small glass. Its step scatters from glass to glass by 0.6 to 1.2 V, depending on the layer, so only the mean of many is a prediction. A state's shares are as the DFT code divides it among the atoms, and another division would give other shares.", "zero_of_the_shifts": "The blank only adds HfO₂ to HfO₂, which should shift nothing, yet its vacuum step lies 0.26 ± 0.05 V from that of the stack with no layer, for an unknown cause. So the zero of these shifts is unsure by about that much, and those from the blank were mostly more negative than the measured ones. This layer's mean shift is negative from the blank and positive from the stack with no layer, so the calculation doesn't show which way it moves a threshold.", "threshold_shift_of_all_cells_V": {"mean": -0.224, "standard_error": 0.072, "cells": 122, "mean_from_the_stack_with_no_layer": 0.048}, "r2SCAN": {"vacuum_step_hafnia_less_silica_eV": -0.905, "slab_gap_eV": 2.302, "highest_filled_state_shares": {"O": 0.95, "Si": 0.0, "Hf": 0.05, "Mo": 0.0, "B": 0.0}, "lowest_empty_state_shares": {"O": 0.34, "Si": 0.0, "Hf": 0.04, "Mo": 0.62, "B": 0.0}, "threshold_shift_V": -0.361, "largest_force_left_eV_per_angstrom": 0.075, "dopants": {"B": {"effective_coordination_number": 2.97, "oxygen_bond_angstrom": 1.365, "share_of_its_oxygens_on_Si": 0.67, "share_of_its_oxygens_on_Hf": 0.25}, "Mo": {"effective_coordination_number": 4.36, "oxygen_bond_angstrom": 1.824, "share_of_its_oxygens_on_Si": 0.15, "share_of_its_oxygens_on_Hf": 0.65}}, "Si_O_Si_bridges": 42, "oxygens_on_one_Si": 12, "O_O_bonds": 0}, "structure_from_the_learned_potentials": {"cell_angstrom": [10.5, 10.5, 30.0], "elements": "O O Si O O O O O O Si Si O Si Si Si O O O Si O O O Si O O O Si Si O O Si O O O Si O Si O O Si O O O O O Si O Si O Si Si O O Si Si Si O O O O O Si O O O O Si Si O O O O Hf O O Hf Hf O O Hf O O O Hf O O O O O O O O O Hf O O O Hf Hf O O Hf O Hf O O Hf O Hf O Hf O O O Hf O Hf Hf O O O O O Hf Hf O Hf Hf Hf Hf O O O O O O Hf O O O O Hf O O O O Mo Mo O O O B O B O B O B O O Mo O O O Mo O O O O O", "tags": "01111011100000101111101111100001011011100010001001100011011011101101010121122121111122211211222211222111122221212111122222112112111111221122222211111111111111111111111111", "positions_angstrom": [[4.499, 5.243, 8.215], [1.926, 2.532, 9.898], [4.417, 3.446, 12.07], [7.768, 8.318, 13.408], [3.39, 6.292, 10.396], [5.368, 9.921, 8.045], [6.907, 7.387, 16.097], [9.191, 0.395, 10.203], [8.62, 6.026, 11.24], [0.792, 3.009, 8.866], [7.914, 2.068, 6.591], [8.447, 5.785, 8.725], [2.76, 0.124, 5.851], [0.438, 2.083, 6.081], [7.855, 6.652, 9.952], [2.792, 8.955, 5.438], [9.458, 4.592, 13.249], [8.421, 8.226, 9.828], [9.866, 5.83, 12.272], [7.176, 5.39, 14.568], [0.568, 9.189, 9.891], [0.823, 3.657, 5.696], [2.311, 6.584, 11.605], [6.095, 1.038, 10.055], [9.534, 9.099, 12.03], [8.009, 2.296, 11.453], [1.79, 1.93, 11.414], [3.788, 9.513, 8.239], [1.086, 4.467, 8.147], [6.609, 2.054, 5.586], [2.963, 7.455, 6.268], [6.198, 6.409, 10.005], [4.731, 3.863, 5.961], [5.488, 2.267, 12.291], [4.746, 5.564, 9.805], [4.02, 1.155, 5.433], [8.634, 4.676, 14.662], [9.802, 7.118, 13.259], [2.094, 8.178, 11.68], [8.201, 5.135, 7.268], [9.337, 1.757, 5.838], [6.716, 5.608, 6.699], [0.208, 2.04, 11.842], [8.079, 3.522, 7.296], [2.84, 0.066, 7.47], [6.01, 0.874, 8.461], [4.783, 4.162, 10.644], [5.057, 2.26, 6.119], [9.622, 5.495, 6.498], [9.439, 1.905, 10.806], [6.631, 1.43, 11.535], [3.342, 8.028, 7.746], [1.396, 0.926, 5.391], [5.08, 5.308, 6.686], [1.994, 9.442, 10.687], [6.052, 6.346, 15.214], [7.493, 1.018, 7.782], [2.057, 0.339, 11.504], [4.68, 4.538, 13.248], [1.676, 6.366, 6.285], [2.917, 2.799, 12.203], [7.296, 9.839, 13.769], [9.849, 2.958, 9.63], [4.261, 6.503, 5.888], [3.332, 9.522, 9.781], [0.841, 5.808, 11.538], [0.707, 5.04, 6.635], [9.522, 9.319, 10.425], [0.707, 1.94, 7.663], [0.78, 0.567, 15.417], [5.08, 1.998, 7.732], [6.886, 0.098, 12.414], [9.063, 4.711, 23.07], [5.526, 10.226, 20.891], [0.432, 2.844, 19.105], [3.812, 2.124, 24.176], [7.312, 2.125, 24.178], [0.403, 7.836, 18.796], [5.56, 6.073, 24.55], [0.388, 1.243, 20.551], [5.635, 2.243, 20.78], [5.537, 7.526, 20.679], [6.648, 7.34, 18.495], [7.314, 0.964, 20.478], [0.308, 8.848, 22.794], [9.064, 3.269, 24.6], [3.811, 8.847, 22.791], [2.149, 2.304, 20.832], [0.017, 8.333, 15.734], [3.815, 6.125, 22.592], [9.911, 5.453, 18.693], [1.714, 5.576, 18.256], [7.306, 8.846, 22.792], [9.056, 9.96, 23.077], [7.309, 6.127, 22.592], [9.057, 0.825, 24.55], [2.047, 5.006, 20.846], [0.205, 6.404, 20.369], [5.559, 9.963, 23.08], [7.316, 3.597, 22.784], [2.06, 3.266, 24.593], [2.218, 3.693, 19.285], [7.335, 9.915, 19.125], [5.606, 3.627, 19.309], [9.014, 2.207, 20.671], [0.312, 6.127, 22.59], [5.564, 4.713, 23.069], [5.56, 0.828, 24.556], [0.308, 7.37, 24.18], [9.121, 10.238, 20.918], [3.81, 7.371, 24.18], [0.511, 10.306, 19.149], [9.055, 8.515, 24.605], [5.468, 4.968, 20.925], [9.262, 9.164, 19.109], [2.007, 7.577, 20.598], [7.23, 6.363, 20.444], [0.31, 2.124, 24.174], [2.059, 6.071, 24.547], [3.814, 3.595, 22.782], [2.06, 0.824, 24.547], [0.307, 0.876, 22.591], [9.27, 10.373, 17.286], [8.997, 3.693, 19.284], [7.306, 7.371, 24.181], [7.273, 4.839, 19.132], [0.065, 6.552, 17.051], [2.059, 9.958, 23.075], [5.446, 9.001, 19.112], [3.786, 6.436, 20.459], [3.854, 2.531, 18.969], [9.123, 4.991, 20.985], [2.117, 10.266, 20.963], [3.723, 7.76, 18.86], [3.817, 0.876, 22.593], [2.059, 8.514, 24.603], [3.834, 1.132, 20.544], [4.874, 5.804, 16.254], [7.307, 0.877, 22.594], [0.312, 3.596, 22.78], [5.557, 8.518, 24.609], [2.063, 4.71, 23.069], [9.06, 6.073, 24.549], [5.562, 3.271, 24.595], [3.713, 10.237, 19.079], [6.068, 9.789, 14.817], [9.99, 10.026, 15.711], [3.182, 5.489, 16.963], [4.036, 5.086, 18.83], [8.746, 7.67, 17.55], [2.03, 6.452, 16.02], [4.253, 5.831, 13.402], [5.452, 9.551, 17.129], [6.019, 10.18, 16.135], [9.56, 5.346, 15.806], [9.029, 8.171, 12.897], [5.065, 6.774, 13.986], [7.42, 7.428, 17.365], [6.096, 3.603, 17.007], [7.196, 2.261, 18.807], [2.161, 9.045, 19.134], [2.064, 9.126, 17.457], [8.635, 10.476, 14.475], [6.724, 0.908, 16.359], [7.426, 2.548, 16.654], [9.012, 3.001, 17.311], [8.931, 7.543, 20.43], [8.047, 3.132, 15.006], [2.998, 6.148, 12.99], [2.868, 3.849, 16.647]]}, "structure_after_r2SCAN": {"cell_angstrom": [10.5, 10.5, 30.0], "elements": "O O Si O O O O O O Si Si O Si Si Si O O O Si O O O Si O O O Si Si O O Si O O O Si O Si O O Si O O O O O Si O Si O Si Si O O Si Si Si O O O O O Si O O O O Si Si O O O O Hf O O Hf Hf O O Hf O O O Hf O O O O O O O O O Hf O O O Hf Hf O O Hf O Hf O O Hf O Hf O Hf O O O Hf O Hf Hf O O O O O Hf Hf O Hf Hf Hf Hf O O O O O O Hf O O O O Hf O O O O Mo Mo O O O B O B O B O B O O Mo O O O Mo O O O O O", "tags": "01111011100000101111101111100001011011100010001001100011011011101101010121122121111122211211222211222111122221212111122222112112111111221122222211111111111111111111111111", "positions_angstrom": [[4.499, 5.243, 8.215], [1.93, 2.54, 9.896], [4.441, 3.461, 12.072], [7.814, 8.298, 13.3], [3.456, 6.344, 10.383], [5.368, 9.921, 8.045], [7.108, 7.343, 16.09], [9.203, 0.405, 10.232], [8.724, 6.027, 11.225], [0.792, 3.009, 8.866], [7.914, 2.068, 6.591], [8.447, 5.785, 8.725], [2.76, 0.124, 5.851], [0.438, 2.083, 6.081], [7.902, 6.65, 9.967], [2.792, 8.955, 5.438], [9.606, 4.566, 13.229], [8.457, 8.23, 9.828], [9.967, 5.826, 12.268], [7.358, 5.352, 14.55], [0.605, 9.236, 9.841], [0.823, 3.657, 5.696], [2.4, 6.631, 11.608], [6.111, 1.027, 10.058], [9.645, 9.058, 11.996], [8.013, 2.342, 11.425], [1.803, 1.958, 11.419], [3.788, 9.513, 8.239], [1.086, 4.467, 8.147], [6.609, 2.054, 5.586], [2.963, 7.455, 6.268], [6.244, 6.398, 10.022], [4.731, 3.863, 5.961], [5.495, 2.262, 12.28], [4.785, 5.575, 9.802], [4.02, 1.155, 5.433], [8.813, 4.633, 14.662], [9.86, 7.102, 13.265], [2.108, 8.211, 11.662], [8.201, 5.135, 7.268], [9.337, 1.757, 5.838], [6.716, 5.608, 6.699], [0.218, 2.066, 11.842], [8.079, 3.522, 7.296], [2.84, 0.066, 7.47], [6.01, 0.874, 8.461], [4.798, 4.175, 10.643], [5.057, 2.26, 6.119], [9.622, 5.495, 6.498], [9.448, 1.924, 10.81], [6.657, 1.445, 11.534], [3.342, 8.028, 7.746], [1.396, 0.926, 5.391], [5.08, 5.308, 6.686], [2.009, 9.476, 10.678], [6.24, 6.312, 15.201], [7.493, 1.018, 7.782], [2.066, 0.366, 11.504], [4.728, 4.549, 13.246], [1.676, 6.366, 6.285], [2.93, 2.834, 12.202], [7.431, 9.822, 13.743], [9.852, 2.963, 9.623], [4.261, 6.503, 5.888], [3.352, 9.546, 9.781], [0.955, 5.815, 11.568], [0.707, 5.04, 6.635], [9.564, 9.329, 10.406], [0.707, 1.94, 7.663], [0.995, 0.482, 15.339], [5.08, 1.998, 7.732], [6.993, 0.146, 12.433], [9.304, 4.685, 23.071], [5.767, 10.196, 20.892], [0.664, 2.78, 19.109], [4.052, 2.098, 24.177], [7.552, 2.099, 24.179], [0.629, 7.776, 18.791], [5.801, 6.047, 24.552], [0.613, 1.191, 20.552], [5.883, 2.21, 20.772], [5.796, 7.489, 20.704], [6.885, 7.305, 18.494], [7.56, 0.93, 20.48], [0.548, 8.822, 22.795], [9.305, 3.243, 24.601], [4.052, 8.821, 22.792], [2.378, 2.258, 20.844], [0.286, 8.257, 15.723], [4.056, 6.099, 22.593], [10.164, 5.392, 18.69], [1.961, 5.524, 18.237], [7.546, 8.82, 22.794], [9.297, 9.934, 23.078], [7.55, 6.101, 22.593], [9.298, 0.799, 24.551], [2.289, 4.976, 20.844], [0.423, 6.354, 20.361], [5.8, 9.937, 23.081], [7.557, 3.571, 22.785], [2.301, 3.24, 24.594], [2.44, 3.637, 19.308], [7.585, 9.884, 19.129], [5.843, 3.59, 19.292], [9.25, 2.175, 20.687], [0.552, 6.101, 22.592], [5.805, 4.687, 23.07], [5.801, 0.802, 24.558], [0.549, 7.344, 24.181], [9.38, 10.204, 20.905], [4.051, 7.345, 24.181], [0.759, 10.243, 19.144], [9.296, 8.489, 24.606], [5.696, 4.934, 20.908], [9.495, 9.113, 19.084], [2.242, 7.549, 20.562], [7.471, 6.33, 20.444], [0.55, 2.098, 24.175], [2.3, 6.045, 24.548], [4.054, 3.569, 22.783], [2.3, 0.798, 24.548], [0.548, 0.85, 22.592], [9.544, 10.296, 17.247], [9.235, 3.644, 19.286], [7.547, 7.345, 24.182], [7.516, 4.801, 19.136], [0.308, 6.478, 17.029], [2.3, 9.932, 23.076], [5.683, 8.969, 19.124], [4.056, 6.381, 20.452], [4.085, 2.49, 18.992], [9.366, 4.956, 20.98], [2.351, 10.22, 20.955], [3.992, 7.727, 18.908], [4.058, 0.85, 22.594], [2.3, 8.488, 24.604], [4.079, 1.098, 20.546], [5.078, 5.735, 16.225], [7.548, 0.851, 22.595], [0.552, 3.57, 22.781], [5.797, 8.492, 24.61], [2.304, 4.684, 23.07], [9.301, 6.047, 24.55], [5.803, 3.245, 24.596], [3.936, 10.193, 19.088], [6.242, 9.786, 14.831], [10.22, 9.933, 15.656], [3.396, 5.362, 16.93], [4.265, 5.032, 18.803], [8.977, 7.612, 17.525], [2.209, 6.254, 15.947], [4.387, 5.871, 13.396], [5.703, 9.529, 17.157], [6.261, 10.157, 16.154], [9.753, 5.304, 15.793], [9.098, 8.145, 12.851], [5.255, 6.763, 13.978], [7.644, 7.382, 17.353], [6.312, 3.554, 17.021], [7.448, 2.225, 18.81], [2.385, 8.985, 19.164], [2.335, 9.003, 17.482], [8.832, 10.345, 14.431], [7.016, 0.849, 16.364], [7.655, 2.509, 16.677], [9.242, 2.984, 17.31], [9.163, 7.504, 20.418], [8.255, 3.097, 15.014], [3.16, 6.272, 12.975], [3.138, 3.715, 16.631]]}, "run_times": ["melt and quench of 2 cells with the learned potential PET-MAD, 64 runs (170 atoms): 2,168 to 5,358 s each on 4 vCPUs (AMD EPYC, Intel Xeon).", "r²SCAN relaxation, 128 runs (170 atoms): 112 to 1,341 s each on 16 vCPUs (AMD EPYC, Intel Xeon).", "HSE06 single point, 4 runs (170 atoms): 652 to 922 s each on 16 vCPUs (AMD EPYC, Intel Xeon)."]}